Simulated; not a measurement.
{"formula": "LiCuNiF6", "space_group": "P4_2nm", "property": "effective masses", "method": {"name": "r²SCAN+U without spin–orbit coupling or phonons, as the bare bands' conductivity masses, averaged over each edge's carriers at 300 K", "program": "The DFT code and BoltzTraP2 26.3.1"}, "notes": ["A carrier's mass is the harmonic mean over directions.", "The distance to the next band is the least at one k-point, among the states within 0.1 eV of the edge.", "A density-of-states mass is that of one band with both spins which would hold as many carriers.", "The moments are held in their order, which a real crystal may have lost at 300 K. Another order, even of nearly the same energy, can halve or double a heavy mass.", "These masses can depend strongly on the U, and with the same U two codes differed by a quarter in one of our tests. Real carriers in such a crystal may hop as small polarons, which are left out.", "The remaining notes are on the crystal's structure and ground state.", "r²SCAN+U can choose the wrong magnetic order, or give one to a crystal that really has none."], "caution": "Some of these results are doubtful; see the notes after them.", "values": {"electron_mass_mₑ": 3.2, "electron_masses_by_direction_mₑ": {"in the ab plane": 2.3, "along c": 19}, "electron_density_of_states_mass_mₑ": 2.5, "effective_density_of_conduction_states_at_300_K_per_cm3": 1e+20, "conduction_bottom_at": "A", "distance_to_the_next_conduction_band_of_its_spin_eV": 0.0, "distance_to_the_conduction_bottom_of_the_other_spin_eV": 4.02, "hole_mass_mₑ": 22, "hole_masses_by_direction_mₑ": {"in the ab plane": 18, "along c": 39}, "hole_density_of_states_mass_mₑ": 26, "effective_density_of_valence_states_at_300_K_per_cm3": 3.3e+21, "valence_top_at": "A", "distance_to_the_next_valence_band_of_its_spin_eV": 0.0, "distance_to_the_valence_top_of_the_other_spin_eV": 0.02}, "structure": {"cell": {"a": 4.581, "c": 8.941}, "sites": [["Li", "2a", 0, 0, 0], ["Cu", "2a", 0, 0, 0.3329], ["Ni", "2a", 0, 0, 0.6694], ["F", "4c", 0.1921, 0.1921, 0.4943], ["F", "4c", 0.195, 0.195, 0.1749], ["F", "4c", 0.2068, 0.2068, 0.8318]], "relaxed_in": "r²SCAN+U (U = 2.4 eV on Ni)", "starting_structure": "a calculated one from the Alexandria database"}, "ground_state": {"method": "r²SCAN+U", "program": "dft", "energy_above_hull_meV_per_atom": 0, "magnetic_order": "ferrimagnetic"}, "notes_on_the_results": {"notes": ["The gap of these bands, 1.29 eV, is well under HSE06's, 2.23, but HSE06 can overstate the gaps of such compounds, so either may be the nearer.", "The remaining notes are on the crystal's structure and ground state.", "The crystal has moments on Cu, which has no U, and in our tests on such compounds the gap in r²SCAN+U was typically a third of HSE06's."], "on_the_method": {"known_error": "We have no test on magnets or on bands as narrow as its electrons' and holes', whose masses depend strongly on the functional and the U, and whose real carriers often hop as small polarons."}}, "run_times": {"this_property": ["r²SCAN+U single point with band energies, 5 runs (18 atoms, 192 k-points, spin-polarised): from 28 s (bands at 40 k-points) to 3.5 min (bands at 320 k-points) on 16 vCPUs, summing to 7.1 min.", "BoltzTraP2, band interpolation and Boltzmann transport (18 atoms, 14 bands, 430 irreducible k-points): 6 s on 4 vCPUs (AMD EPYC).", "Together these used 1.9 vCPU-hours."]}}